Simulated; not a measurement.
{"formula": "K2SbCl5", "space_group": "P2_1/c", "property": "refractive index and optical absorption", "method": {"name": "r²SCAN+rVV10 by independent particles, moved to HSE06's gap, without excitons, local fields, phonons or spin–orbit coupling", "program": "dft", "known_error": "In our tests on 54 crystals with direct gaps over 1.2 eV, it missed the refractive index measured below the gap by 3% on average, while Abbe numbers were about a quarter too high, and absorption near the edge was often only half the measured."}, "notes": ["If p, d or f levels of Sb form a band edge, spin–orbit coupling mixes them, which can brighten a weak or forbidden transition, though not one that parity forbids, and can shrink the spread between polarisations.", "The onsets rest on HSE06's gap, which is too narrow in such halides, and leave out excitons, which lower a real edge and so take back part of that error. In our tests on five, that gap lay from 1.5 eV under the measured edge of absorption to 0.3 above it.", "Coordinates of k are in the reciprocal axes of the conventional cell.", "The remaining notes are on the crystal's structure and ground state.", "The gap of a halide in r²SCAN+rVV10 is typically 25 to 35% too narrow, by our tests."], "caution": "Some of these results are doubtful; see the notes after them.", "values": {"refractive_index_at_long_wavelengths": 1.86, "electronic_permittivity": 3.46, "refractive_index_at_589_nm": 1.92, "refractive_index_at_589_nm_by_polarisation": {"at 52° from a": 1.88, "along b": 1.9, "at 32° from c": 1.97}, "birefringence_at_long_wavelengths": 0.079, "birefringence_at_589_nm": 0.091, "abbe_number": 22, "onset_of_direct_absorption_at_1_per_μm_eV": 4.34, "onset_above_band_gap_eV": 0.11, "onset_of_direct_absorption_at_10_per_μm_eV": 4.51, "direct_absorption_at_589_nm_per_μm": 0, "efficiency_of_an_ideal_solar_cell_0.5_μm_thick_by_direct_absorption_percent": 0.0}, "structure": {"cell": {"a": 8.833, "b": 12.242, "c": 8.819, "beta": 110.81}, "sites": [["K", "4e", 0.1223, 0.1267, 0.1565], ["K", "4e", 0.3163, 0.6738, 0.9107], ["Sb", "4e", 0.3177, 0.0074, 0.7998], ["Cl", "4e", 0.0791, 0.1387, 0.7877], ["Cl", "4e", 0.1116, 0.6181, 0.1417], ["Cl", "4e", 0.2594, 0.5953, 0.5525], ["Cl", "4e", 0.3288, 0.0769, 0.5326], ["Cl", "4e", 0.4855, 0.1547, 0.2017]], "relaxed_in": "r²SCAN+rVV10", "starting_structure": "a calculated one from the Materials Project"}, "ground_state": {"method": "r²SCAN+rVV10", "program": "dft", "energy_above_hull_meV_per_atom": 0, "magnetic_order": "none"}, "notes_on_the_results": {"notes": ["Every transition is moved up by 0.61 eV, which makes the least direct gap 4.24 eV, as in HSE06. That is also its band gap, to within 0.02 eV.", "The transition across r²SCAN+rVV10's least direct gap, at a point near k = (0.62, 0, −0.34), is weak: its Kane energy 2|p|²/m is 0.09 eV, as a mean over polarisations. That is summed over the 2 transitions within about 0.03 eV of the lowest. The first transition at that point whose mean Kane energy is 1 eV or more lies 0.71 eV higher.", "Some polarisation reaches 1 per μm at 4.28 eV, and at 4.47 eV all of them do, a spread of 0.19 eV. The first polarisation lies at 32° from a and the last at 23° from c, 79° apart.", "Up to 11 eV, the mean ε₂, smoothed by 0.1 eV, has peaks of 5.0 at 5.3 eV, 5.2 at 5.6 eV, 3.9 at 6.9 eV and 3.7 at 10.3 eV.", "Spin–orbit coupling, which is left out, narrows the least direct gap by 0.08 eV, and may move the onsets by as much."]}, "run_times": {"this_property": ["HSE06 single point with band energies (32 atoms, 8 k-points, bands at 7 k-points): 32 s on 32 vCPUs (AMD EPYC).", "r²SCAN+rVV10 single point with independent-particle optics (32 atoms, 24 k-points, 294 bands, k·p interpolation between the k-points): 82 s on 16 vCPUs (AMD EPYC).", "r²SCAN+rVV10 single point with independent-particle optics (32 atoms, 24 k-points, 1 k-point for the optics, 77 empty bands): 47 s on 16 vCPUs (AMD EPYC).", "Together these used 51 vCPU-minutes."]}}